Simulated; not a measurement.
{"formula": "GaAl3P4", "space_group": "P-43m", "property": "a dopant's or impurity's charge states, levels and formation energy", "of": {"defect": "Sb on P's site"}, "series": ["Guests on P's site in GaAl3P4 (P-43m)", "Sb on P's site in different crystals"], "results": {"r²SCAN": {"method": {"name": "r²SCAN supercell at one k-point, searched from several starting structures in PBEsol, corrected for its size, and set against HSE06's band edges, with the energies of the states that are stable or nearly so from a larger supercell of 96 atoms", "program": "VASP 6.6.1 for the supercells and the alignment of the band edges, and our DFT code for the host's permittivities, gap in HSE06 and competing phases, with our own scripts for the search, the relaxations and the size correction", "known_error": "As it's run here, against 16 measured levels of s and p elements on a site (12 in Si or Ge), this method was 0.09 eV off on average, or 7% of the gap (34% at worst), where guessing mid-gap is 31% off. That passed our mark. It gave no value for 2 more. The tests of the method as it's run here weren't blind: the calculation, and our rules for which values count, were refined after results on those cases had been seen, though nothing was fitted to them. Formation energies were checked only for 8 interstitial 3d metals in Si, and were 0.43 eV (16%) from measured ones on average, and mostly too low.", "formation_energies": "They are VASP's, all lowered by 0.02 eV, which is our DFT code's difference from it on single points at a charge of 0, each with its own elements. That is because VASP's PAW files here are lighter."}, "values": {"host_band_gap_in_HSE06_eV": 2.31, "stable_charges": [0], "transition_levels": [], "formation_energy_with_fermi_level_at_valence_band_top_eV": {"0": 0.82}, "formation_energy_with_fermi_level_in_mid_gap_eV": 0.82, "growth_for_these_energies": {"favours_the_defect": "most", "chemical_potentials_from_elements_at_0_K_eV": {"Sb": 0.0, "P": -0.58}, "in_equilibrium_with": ["solid GaSb from the Materials Project", "solid GaP from the Materials Project"]}}, "bader_charges": {"method": "Bader's partition of r²SCAN's density in our DFT code, on VASP's structures and spins, in units of e. They are usually much smaller than formal charges.", "by_the_cell's_charge": {"0": {"atom_that_it_replaces": -1.89, "nearest_neighbours": [{"element": "Ga", "count": 1, "mean_charge": 0.79, "in_the_perfect_crystal": 0.93}, {"element": "Al", "count": 3, "mean_charge": 2.16, "in_the_perfect_crystal": 2.21}]}}}, "second_code": {"method": "Our DFT code repeated the stable states in r²SCAN as single points on VASP's structures and spins, with its own PAW files and its own energies of the elements. It then searched each for a lower electronic state, with the spin free and the atoms held. The structures, the band edges, any change in a larger supercell and any hydrogen-like estimate are taken from the first calculation, so those aren't checked.", "formation_energy_from_the_elements_in_mid_gap": {"VASP_eV": 1.42, "dft_eV": 1.4, "difference_as_percent": -1.1}, "search_by_charge": {"0": "It found no state more than 0.05 eV lower."}}}, "HSE06": {"method": {"name": "HSE06 supercell at one k-point, with the atoms relaxed from where r²SCAN left them after a search in PBEsol, and corrected for its size, with r²SCAN's changes of energy in a larger supercell of 96 atoms", "program": "Our DFT code, after the semilocal runs in VASP 6.6.1, with our own scripts for the search, the relaxations and the size correction", "known_error": "As it's run here, against 18 measured levels of s and p elements on a site (13 in Si or Ge), this method was 0.08 eV off on average, or 9% of the gap (36% at worst), and mostly too high, where guessing mid-gap is 32% off. That passed our mark. The tests of the method as it's run here weren't blind: the calculation, and our rules for which values count, were refined after results on those cases had been seen, though nothing was fitted to them."}, "values": {"host_band_gap_eV": 2.31, "stable_charges": [0], "transition_levels": []}}, "DD-RSH-CAM": {"method": {"name": "DD-RSH-CAM supercell at one k-point, with the atoms relaxed from where r²SCAN left them after a search in PBEsol, and corrected for its size, with r²SCAN's changes of energy in a larger supercell of 96 atoms", "program": "Our DFT code, after the semilocal runs in VASP 6.6.1, with our own scripts for the search, the relaxations and the size correction", "known_error": "As it's run here, against 16 measured levels of s and p elements on a site (13 in Si or Ge), this method was 0.10 eV off on average, or 10% of the gap (42% at worst), and mostly too high, where guessing mid-gap is 31% off. That passed our mark. It gave no value for 2 more. The tests of the method as it's run here weren't blind: the calculation, and our rules for which values count, were refined after results on those cases had been seen, though nothing was fitted to them."}, "values": {"host_band_gap_eV": 2.46, "stable_charges": [0], "transition_levels": []}}}, "formation_energy_from_the_elements_in_mid_gap": {"about": "The guest comes from its element at 0 K, and any atom that it replaces returns to its own, so no compound limits their chemical potentials. The Fermi level is in the middle of HSE06's gap, and each method has its own lowest charge there. The elements have r²SCAN's structures and magnetic orders in each method, but for weak moments and moves worth under 0.05 eV, and any change that r²SCAN found in a larger supercell is added in each. Unless it's noted otherwise, the r²SCAN and rev-vdW-DF2 values are VASP's, shifted by our DFT code's difference from it on single points in r²SCAN. The HSE06 value comes from the same code and supercells as its levels, with no dispersion forces. The rev-vdW-DF2 value comes from single points in VASP on r²SCAN's structures and spins, at each charge within 0.5 eV of the lowest in r²SCAN. HSE06's and rev-vdW-DF2's formation energies haven't been checked against measurements.", "r²SCAN": {"program": "VASP, shifted towards our DFT code", "charge": 0, "energy_eV": 1.4}, "HSE06": {"program": "our DFT code", "charge": 0, "energy_eV": 1.34, "by_charge_with_fermi_level_at_valence_band_top_eV": {"0": 1.34}}, "rev-vdW-DF2": {"program": "VASP, shifted towards our DFT code", "charge": 0, "energy_eV": 1.44}, "agreement": {"on_the_sign": "they agree", "spread_eV": 0.1, "spread_as_percent_of_the_mean_size": 7}}, "explaining_quantities": {"about": "These are for the first supercell, and the charges that came out stable, except those whose energy is only an estimate. Each functional relaxes from the last one's structure, and stops once it's predicted to gain under 8 meV more (16 in r²SCAN, after its first step), so distances may be a few hundredths of an Å off its own minimum, or still the last one's. One k-point can split bonds that should be equal, by as much as 6% for a soft centre in a narrow gap, and so a splitting of that size doesn't show a real distortion. A guest's move off its site may be false too. Orbitals are Kohn–Sham ones at the supercell's one k-point, which misses the band edges, and count from that functional's own valence-band top with no correction for the cell's charge, so they aren't transition levels. The nearest atoms needn't all be bonded.", "host_band_edges_on_r²SCAN's_structure_with_the_mean_potentials_aligned": {"r²SCAN": {"valence_band_top_eV": 0.0, "conduction_band_bottom_eV": 1.94}, "HSE06": {"valence_band_top_eV": -0.29, "conduction_band_bottom_eV": 2.02}}, "host_static_permittivity_in_r²SCAN_principal_values": [10.0, 10.0, 10.0], "r²SCAN": {"moments_and_shares": "within VASP's atomic spheres", "nearest_atoms_of_the_replaced_atom_Å": {"Al": [2.37, 2.37, 2.37], "Ga": [2.37]}, "by_charge": {"0": {"no_atom_moved_in_this_functional": true, "nearest_atoms_Å": {"Ga": [2.56], "Al": [2.58, 2.58, 2.58]}, "guest_off_its_site_Å": 0.01, "largest_move_of_a_host_atom_Å": 0.22, "the_cell's_moment_μB": 0, "highest_filled_orbital": {"eV": -0.27, "percent_on_the_guest": 22}, "lowest_empty_orbital": {"eV": 2.31, "percent_on_the_guest": 2}}}}, "HSE06": {"moments_and_shares": "Hirshfeld's and Voronoi's, in our DFT code", "nearest_atoms_of_the_replaced_atom_Å": {"Al": [2.37, 2.37, 2.37], "Ga": [2.37]}, "by_charge": {"0": {"no_atom_moved_in_this_functional": true, "nearest_atoms_Å": {"Ga": [2.56], "Al": [2.58, 2.58, 2.58]}, "guest_off_its_site_Å": 0.01, "largest_move_of_a_host_atom_Å": 0.22, "the_cell's_moment_μB": 0, "highest_filled_orbital": {"eV": -0.29, "percent_on_the_guest": 19}, "lowest_empty_orbital": {"eV": 2.7, "percent_on_the_guest": 1}}}}, "DD-RSH-CAM": {"moments_and_shares": "Hirshfeld's and Voronoi's, in our DFT code", "nearest_atoms_of_the_replaced_atom_Å": {"Al": [2.37, 2.37, 2.37], "Ga": [2.38]}, "by_charge": {"0": {"no_atom_moved_in_this_functional": true, "nearest_atoms_Å": {"Ga": [2.57], "Al": [2.58, 2.58, 2.58]}, "guest_off_its_site_Å": 0.01, "largest_move_of_a_host_atom_Å": 0.22, "the_cell's_moment_μB": 0, "highest_filled_orbital": {"eV": -0.28, "percent_on_the_guest": 19}, "lowest_empty_orbital": {"eV": 2.88, "percent_on_the_guest": 1}}}}}, "structure": {"host": {"relaxed_in": "r²SCAN", "relaxed_by": "our DFT code", "cell": {"a": 5.473}, "sites": [["Ga", "1a", 0, 0, 0], ["Al", "3c", 0, 0.5, 0.5], ["P", "4e", 0.2502, 0.2502, 0.2502]], "starting_structure": "an ordered model of a disordered alloy, made by putting other elements into a structure from the Materials Project or the Crystallography Open Database and relaxing it with the learned potential PET-OMat"}, "defect_in_r²SCAN": {"supercell_vectors_Å": [[-5.473, -5.473, 5.473], [-5.473, 5.473, 5.473], [-5.473, 0.0, -10.945]], "the_16_nearest_atoms_from_the_guest_by_charge_Å": {"0": [["Ga", -1.48, -1.48, -1.48], ["Al", -1.49, 1.49, 1.48], ["Al", 1.48, 1.49, -1.5], ["Al", 1.48, -1.5, 1.49], ["P", 2.77, -0.01, -2.77], ["P", -2.78, -0.01, 2.76], ["P", 2.77, 0.0, 2.77], ["P", 2.77, 2.77, 0.0], ["P", 0.0, 2.77, 2.77], ["P", 2.77, -2.78, 0.0], ["P", -2.78, 2.77, -0.01], ["P", -2.78, -2.78, -0.01], ["P", -2.78, -0.01, -2.78], ["P", -0.01, -2.78, -2.78], ["P", -0.01, -2.79, 2.78], ["P", -0.01, 2.78, -2.79]]}}}, "notes": {"on all the methods": ["Charges from +2 to −2 were calculated, in a supercell of 48 atoms whose images lie 9.5 Å apart. There, at one mean-value k-point, away from Γ, VASP relaxed 27 defect structures with PBEsol, and then, with r²SCAN, the best at each charge that the defect held. A relaxation stops, often at its first step in the second functional, once it is predicted to gain under 4 meV more in the first or 8 meV in the second (16 after its first step), and that gain is counted. One that runs out of steps may have up to 50 meV left. The size correction (after Kumagai and Oba) uses a static permittivity of 10.0. Of the structures in PBEsol, 8 began from random distortions, at charges of +1 and 0. Where PBEsol left other forms near the best there, the lowest few were relaxed in r²SCAN too. That stage found no clearly lower state that is counted.", "An electron that might trap itself beside it wasn't sought.", "Only the nearest neighbours are listed, so longer bonds may be left out.", "Every value leaves out spin–orbit coupling, which in r²SCAN narrows the host's gap by 0.02 eV (1%).", "The host was relaxed with its symmetry kept. On a coarser k-mesh that both codes took, VASP's gap with the supercell's PAW files differs from our DFT code's in HSE06 by +0.003 eV (+0.1%), and in DD-RSH-CAM by +0.009 eV (+0.4%).", "DD-RSH-CAM's share of exact exchange comes from the electronic permittivity in r²SCAN, and wasn't made self-consistent. Fitted to the screening in the random-phase approximation on r²SCAN's bands, its inverse range is 1.24 Å⁻¹.", "The search can still miss a lower structure. In 91 settled defects of a random sample, twelve further random starting structures at each charge that they held lowered the least energy at some Fermi level by over 0.1 eV in 11, in r²SCAN's first supercell. The median of those falls was 0.4 eV (17% of the gap), and the largest 1.9 eV. Counting unstable charges too, 27 of 424 states fell by over 0.1 eV. This record's values include no such further random structures.", "To scale any error here, 0.1 eV is 4.3% of this crystal's gap in HSE06. The tests and other runs of ours that the methods' notes cite mostly used earlier builds of the programs."], "on r²SCAN": ["Aligned by the mean electrostatic potential, HSE06's valence-band top lies 0.29 eV below r²SCAN's, and its conduction-band bottom 0.08 eV above r²SCAN's, whose gap is 1.94 eV with the supercell's settings. Unless it is said below, a deep level stays put while those edges move, so its depth changes by that edge's shift.", "With r²SCAN, VASP also relaxed the states that are stable or nearly so in a larger supercell, of 96 atoms whose images lie 13.4 Å apart, and corrected them likewise. That changed their energies by 0.00 eV at 0. The results include those changes, while the structures are the first cell's. Any other charge takes the change of the nearest one that was repeated. Counting from the valence-band top, the first cell alone gave no level in the gap.", "The defect is neutral at every Fermi level, with no level in the gap. No positive state was found to be stable in the gap (though the crossing (+1/0) lies only 0.33 eV inside the valence band).", "At a charge of 0, it has 1 Ga at 2.56 Å and 3 Al at 2.58 Å, where P had 1 Ga at 2.37 Å and 3 Al at 2.37 Å.", "These energies put the crystal 3 meV per atom above its competing phases of other formulas, which is within the functional's error, so it is taken as level with them, which narrows the chemical potentials' range or fixes them.", "At a charge of +2 and +1, where it isn't stable, the last carriers may be the band's own, which only so small a cell holds near the defect.", "The chemical potentials rest on energies at 0 K in r²SCAN, by our DFT code, of the elements, the host and any competing phases, each relaxed within its symmetry and searched for lower magnetic states in small cells. Those phases were picked from lists of known and predicted crystals by earlier calculations and learned potentials' estimates, so one may have been missed. Unmeasured cells that seem to be only the host with a little of the guest weren't counted.", "The formation energy depends only on the difference between the two chemical potentials, and other pairs may give the same."], "on HSE06": ["Our DFT code then relaxed the perfect cell and three of the defect's structures in HSE06, on the same lattice. The perfect cell's atoms hardly moved. The valence-band top and the gap of 2.31 eV are HSE06's by our DFT code for the crystal's own cell, whose atoms were relaxed likewise, but on a k-mesh and with its symmetry kept. That hardly changed the gap.", "At each structure's end our DFT code searched for a lower electronic state, with the net spin free. The atoms were held in that search, so it can miss a state that is lower only once they have moved. For the states that count it found none more than 0.03 eV lower.", "With r²SCAN, VASP also relaxed the states that are stable or nearly so in a larger supercell, of 96 atoms whose images lie 13.4 Å apart, and corrected them likewise. That changed their energies by 0.00 eV at 0. HSE06 wasn't run in that cell, and its energies at those charges are given the same changes. Any other charge takes the change of the nearest one that was repeated.", "The defect is neutral at every Fermi level, with no level found in the gap. No positive state was found to be stable in the gap (though the crossing (+1/0) lies only 0.19 eV inside the valence band). No negative state was found to be stable in the gap.", "Counting from the valence-band top, the study from r²SCAN's energies, in the same gap, has no level in the gap.", "At a charge of 0, it has 1 Ga at 2.56 Å and 3 Al at 2.58 Å, where P had 1 Ga at 2.37 Å and 3 Al at 2.37 Å.", "The defect's own relaxation in HSE06 gained 0.03 eV at +2, 0.02 eV at +1 and 0.00 eV at 0."], "on DD-RSH-CAM": ["Our DFT code then relaxed the perfect cell and three of the defect's structures in DD-RSH-CAM, on the same lattice. The perfect cell's atoms moved by up to 0.01 Å, which gained 0.01 eV, and the defect's structures were given the same moves beforehand. The valence-band top and the gap of 2.46 eV are DD-RSH-CAM's by our DFT code for the crystal's own cell, whose atoms were relaxed likewise, but on a k-mesh and with its symmetry kept. That widened the gap by 0.01 eV. DD-RSH-CAM's share of exact exchange falls from 100% at short range to 13% at long range, which is the inverse of the crystal's electronic permittivity, and is half way between at 0.4 Å.", "At each structure's end our DFT code searched for a lower electronic state, with the net spin free. The atoms were held in that search, so it can miss a state that is lower only once they have moved. For the states that count it found none more than 0.03 eV lower.", "With r²SCAN, VASP also relaxed the states that are stable or nearly so in a larger supercell, of 96 atoms whose images lie 13.4 Å apart, and corrected them likewise. That changed their energies by 0.00 eV at 0. DD-RSH-CAM wasn't run in that cell, and its energies at those charges are given the same changes. Any other charge takes the change of the nearest one that was repeated.", "The defect is neutral at every Fermi level, with no level found in the gap. No positive state was found to be stable in the gap (though the crossing (+1/0) lies only 0.06 eV inside the valence band). No negative state was found to be stable in the gap.", "Counting from the valence-band top, the study from r²SCAN's energies, in HSE06's gap of 2.3 eV, has no level in the gap.", "At a charge of 0, it has 1 Ga at 2.57 Å and 3 Al at 2.58 Å, where P had 3 Al at 2.37 Å and 1 Ga at 2.38 Å.", "The defect's own relaxation in DD-RSH-CAM gained 0.03 eV at +2, 0.02 eV at +1 and 0.00 eV at 0."]}, "run_times": ["HSE06 single point, with a search for lower states, in our DFT code (48 atoms): 61 s on 8 vCPUs (AMD EPYC).", "HSE06 relaxation, with a search for lower states, in our DFT code, 4 runs (48 atoms): 26 to 271 s each on 8 vCPUs (AMD EPYC, Intel Xeon).", "HSE06 band edges of the host in our DFT code (8 atoms): 6 s on 16 vCPUs (AMD EPYC).", "HSE06 relaxation of the host's own cell in our DFT code (8 atoms): 13 s on 8 vCPUs (AMD EPYC).", "HSE06 band edges of the host in our DFT code (8 atoms): 11 s on 8 vCPUs (AMD EPYC).", "DD-RSH-CAM single point, with a search for lower states, in our DFT code (48 atoms): 70 s on 8 vCPUs (AMD EPYC).", "DD-RSH-CAM relaxation, with a search for lower states, in our DFT code, 4 runs (48 atoms): 40 to 811 s each on 8 vCPUs (AMD EPYC, Intel Xeon).", "DD-RSH-CAM band edges of the host in our DFT code (8 atoms): 5 s on 16 vCPUs (AMD EPYC).", "DD-RSH-CAM relaxation of the host's own cell in our DFT code (8 atoms): 17 s on 8 vCPUs (AMD EPYC).", "DD-RSH-CAM band edges of the host in our DFT code (8 atoms): 25 s on 8 vCPUs (Intel Xeon).", "HSE06 single point of a reference in our DFT code, 2 runs (2 to 4 atoms): 9 to 18 s each on 8 vCPUs (AMD EPYC).", "r²SCAN single point, with a search for lower states, in our DFT code, 2 runs (48 atoms): 24 to 26 s each on 8 vCPUs (AMD EPYC, Intel Xeon).", "r²SCAN single point of a reference in our DFT code, 2 runs (2 to 4 atoms): 3 to 6 s each on 8 vCPUs (AMD EPYC, Intel Xeon)."]}